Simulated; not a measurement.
{"title": "Diffusion of Ag through IrSi, by Si vacancies", "series": ["Ag in silicides, on a non-metal's site", "Guests in IrSi, on the Si site"], "method": "Plane-wave PAW DFT in our DFT code, in a neutral periodic cell of the ideal crystal, of fixed size, at 0 K, with no zero-point energy or spin–orbit coupling. The learned potential PET-OMat-S 1.0 proposed starting structures, and gives none of the values. r²SCAN relaxed them with quicker settings: a 2×2×2 k-mesh, a smearing of 0.2 eV, coarser grids, larger cores for a host's late metals, and plane waves that fade out around 390 eV. r²SCAN's energies are single points at those structures, on a 6×6×5 mesh (interpolated from a coarser one) with that cutoff at 570 eV and a search for lower electronic and magnetic states, and are extrapolated from a smearing of 0.1 eV to none. PBEsol, RPBE and optB86b-vdW gave single points on the coarse mesh, with spin only where r²SCAN has moments and with those structures stretched to each one's own lattice, and take r²SCAN's correction for the mesh.", "search": "The potential found 27 forms and tried 86 paths between them. r²SCAN then made 17 relaxations, screened the saddles that could matter by single points, and made 12 climbing-image elastic bands, from bent starts. No saddle's vibrations were calculated. The search allows one vacancy, within 4.9 Å of the guest, and at most one host atom on a wrong site, so it leaves out clusters of vacancies. This is diffusion through the perfect lattice, while in a real film grain boundaries are often much faster.", "definitions": "The migration barrier is the highest saddle of the lowest path found on which the guest can travel without end, over the defect's lowest form. The pair has to travel as a whole, so the vacancy must also get round the guest, or leave it and come back. A binding energy is positive where the two attract. The activation energies are the highest saddle over the lone guest on its site, with and without the cost of making the vacancy, and hold at low temperature while few guests are paired. But where a vacancy costs less than the binding energy, most guests on these sites are paired in equilibrium, so the one with equilibrium vacancies counts from the pair, and equals the migration barrier. Clusters aren't allowed for. A guest that prefers another sort of site has to pay that difference too. A removed host atom goes to a reservoir at either of two limits. Each is where the host meets that pure element (face-centred cubic Ir; diamond-cubic Si) or, if that comes first, where the other element's vacancies cost nothing. Each method has its own limits, which are named as in r²SCAN. These are outer bounds, which ignore antisites, the host's other compounds and any that the guest would form. A relaxation volume is by how much the defect would swell the crystal at a fixed shape (which the bulk modulus also assumes), and directions are on the conventional cell's three axes.", "known_errors": "Against measurements, the main method's activation energies with equilibrium vacancies, taken at a pure element's chemical potential or midway between the two and not at these records' narrower limits, were 51% off on average (2.25 eV, and at worst 101% too high, for Mo in MoSi₂) for 10 cases in TiC, ZrC, NbC, NiAl, MoSi₂, TiSi₂, CoSi₂ and TiN, and 9 were too high. That misses our mark for the values. The other functionals erred alike. The cell's size and the search's limits explain a part. The rest, which wasn't tested, is probably that real samples are off stoichiometry, and diffuse by clusters of defects or along boundaries. So diffusion in a real film may be many decades faster. The barrier wasn't checked apart from the other terms. In tests, a final mesh 1.6 times as dense moved 9 barriers by 0.01 eV on average (0.4% of their size, and 0.03 eV at most), and 21 vacancies' formation energies by 0.03 eV on average (1.4% of their size, and 0.13 eV at most). Cells of twice the size moved 14 barriers by 0.09 eV on average (3.0% of their size, and 0.39 eV at most), and 12 vacancies' formation energies by 0.07 eV on average (2.3% of their size, and 0.29 eV at most). VASP in our DFT code's place moved 7 barriers by 0.01 eV on average (0.3% of their size, and 0.02 eV at most), and 4 vacancies' formation energies by 0.01 eV on average (0.3% of their size, and 0.02 eV at most). The search can miss a lower path or form. Of 53 routes that a test searched again, twice as hard and with other potentials, 4 ended with a saddle or a resting form over 0.1 eV lower, and 2 with one that much higher, by up to 23% of the barrier. Binding energies are less sure in proportion. The denser mesh moved 7 of them by 0.03 eV on average (9% of their size, and 0.06 eV at most), and the larger cells moved 10 by 0.04 eV (10%, and 0.14 eV at most).", "host": {"name": "IrSi", "structure": "MnP type", "space_group": "Pnma (62)", "r²SCAN lattice constants, Å": [5.54, 3.259, 6.265], "r²SCAN bulk modulus, GPa": 242, "supercell": "96 sites, at least 11.61 Å from their images", "formation energy, eV per atom": {"r²SCAN": -0.73, "PBEsol": -0.73, "RPBE": -0.66, "optB86b-vdW": -0.65}, "r²SCAN mean Bader charges, e": {"Ir": -1.32, "Si": 1.32}, "r²SCAN chemical potentials, in eV from the pure elements'": {"Ir-rich": {"Ir": 0.0, "Si": -1.46}, "Si-rich": {"Ir": -1.46, "Si": 0.0}}}, "values": {"migration barrier, eV": {"r²SCAN": 1.12, "PBEsol": 1.07, "RPBE": 1.06, "optB86b-vdW": 1.07}, "vacancy's formation energy, eV": {"against pure Si": {"PBEsol": 3.62, "RPBE": 3.24, "optB86b-vdW": 3.47}, "Ir-rich": {"PBEsol": 2.17, "RPBE": 1.91, "optB86b-vdW": 2.17}, "Si-rich": {"PBEsol": 3.62, "RPBE": 3.24, "optB86b-vdW": 3.47}}, "activation energy with equilibrium vacancies, eV": {"Ir-rich": {"PBEsol": 2.84, "RPBE": 2.43, "optB86b-vdW": 2.76}, "Si-rich": {"r²SCAN": 4.08, "PBEsol": 4.3, "RPBE": 3.76, "optB86b-vdW": 4.06}}, "binding energy of the lowest pair, eV": {"r²SCAN": 0.56, "PBEsol": 0.39, "RPBE": 0.54, "optB86b-vdW": 0.47}, "activation energy at a fixed concentration of vacancies, eV": {"r²SCAN": 0.56, "PBEsol": 0.68, "RPBE": 0.52, "optB86b-vdW": 0.59}, "r²SCAN binding energy of a pair 4.87 Å apart, partly with the quicker settings, eV": 0.13, "the path's highest hop that moves the guest": {"in which": "the guest moves 2.4 Å", "its top over the lowest pair, eV": {"r²SCAN": 0.32, "PBEsol": 0.27, "RPBE": 0.24, "optB86b-vdW": 0.26}}, "directions": "That barrier is for travel along [0 1 0] or any equivalent. A vacancy that goes further than 4.9 Å from the guest wasn't tried, and might open more directions at that barrier.", "migration barrier in all three dimensions (an upper bound), eV": {"r²SCAN": 2.13, "PBEsol": 2.24, "RPBE": 1.94, "optB86b-vdW": 1.98}}, "rates": {"about": "Each is log₁₀ of a rate in s⁻¹, as ν exp(−E/kT) with that functional's energy. ν is 8.5 THz, the frequency in a sine-shaped well of the limiting hop's r²SCAN height, length and mass. That leaves out the entropy and the number of equivalent hops, which can add two or more decades, and an error of 0.1 eV is 0.75 decades at 400 °C.", "one pair's passages over the highest saddle": {"100 °C": {"r²SCAN": -2.3, "PBEsol": -1.5, "RPBE": -1.4, "optB86b-vdW": -1.5}, "400 °C": {"r²SCAN": 4.5, "PBEsol": 5.0, "RPBE": 5.0, "optB86b-vdW": 5.0}, "800 °C": {"r²SCAN": 7.6, "PBEsol": 7.9, "RPBE": 8.0, "optB86b-vdW": 7.9}}}, "the lowest form, in r²SCAN": {"form": "The guest is on a site of Si, 0.17 Å from its centre. Empty site: Si (2.6 Å from the guest).", "guest's nearest atoms' distances, Å": {"Si": [2.62, 2.98, 3.37], "Ir": [2.63, 2.67, 2.69, 2.69, 2.71, 2.85]}, "guest's Bader charge, e": 0.08, "guest's Bader volume, Å³": 16.1, "guest's moment, μB": 0.0, "relaxation volume, Å³": 2.6, "atoms around the guest (x y z from it, Å)": "Si -1.89 1.64 -0.76; Ir -0.94 -1.74 1.72; Ir 1.93 0.17 -1.83; Ir -1.00 1.95 1.55; Ir -0.89 0.27 -2.52; Ir 1.85 -1.70 1.01; Ir 1.85 1.95 0.94; Si 0.03 -2.98 -0.06; Si 0.12 3.36 -0.04; Si -2.54 0.10 2.30"}, "the highest saddle, in r²SCAN": {"on a hop in which": "an atom of Si moves 1.61 Å", "that atom's nearest atoms' distances, Å": {"Ir": [2.33, 2.4, 2.44, 2.51, 2.8], "Ag": [2.36], "Si": [2.79]}, "guest's nearest atoms' distances, Å": {"Si": [2.36, 3.03], "Ir": [2.59, 2.62, 2.66, 2.68, 2.73, 2.76]}, "guest's Bader charge, e": -0.03, "guest's Bader volume, Å³": 15.3, "guest's moment, μB": 0.0, "relaxation volume, Å³": 5.0, "atoms around the guest (x y z from it, Å)": "Si -2.26 0.57 -0.35; Ir 1.71 0.11 -1.94; Ir 1.62 -1.81 0.96; Ir -1.20 -1.73 1.63; Ir 1.61 1.94 0.92; Ir -1.24 1.86 1.55; Ir -1.18 0.14 -2.50; Si -0.22 -3.02 -0.12; Si -0.20 3.22 -0.14; Si 2.51 0.08 2.22"}, "path": {"about": "Energies here are r²SCAN's with the quicker settings, over form A, which is the lowest with the final ones. These hops can be repeated without end, and each round advances the guest by 1.63 Å along [0 1 0] on average.", "forms": {"A": {"energy, eV": 0.0, "form": "The guest is on a site of Si, 0.17 Å from its centre. Empty site: Si (2.6 Å from the guest)."}, "B": {"energy, eV": 1.04, "form": "The guest is on a site of Si, 0.23 Å from its centre. Empty or shared sites: Si (2.9 Å from the guest), Si (2.9 Å from the guest). An atom of Si (2.3 Å from the guest) lies off the sites, 2.34 Å from an atom of Ir."}}, "hops": [{"from": "A", "to": "B", "in which": "an atom of Si moves 1.61 Å", "top, eV": 1.1}, {"from": "B", "to": "A", "in which": "an atom of Si moves 1.61 Å", "top, eV": 1.1}, {"from": "A", "to": "A", "in which": "the guest moves 2.4 Å", "top, eV": 0.34}]}, "run_times": ["r²SCAN relaxation of the perfect supercell, in our DFT code (96 atoms): 40 s on 16 vCPUs (AMD EPYC).", "r²SCAN single points at the full cutoff, on the fine mesh with a search for lower electronic states, and on the coarse mesh, in our DFT code, 9 runs (95 to 96 atoms): 33 to 39 s each on one H100.", "single points in PBEsol, RPBE, optB86b-vdW, in our DFT code, 4 runs (95 to 96 atoms): 10 to 31 s each on one H100.", "relaxations of a reference crystal or molecule in each functional, in our DFT code, 8 runs (1 to 8 atoms): 8 to 105 s each on 8 vCPUs (AMD EPYC, Intel Xeon).", "a search for forms and paths with the learned potential PET-OMat-S 1.0, which only proposes structures (95 atoms): 703 s on 8 vCPUs (AMD EPYC).", "a stretch of the search for the lowest path, which is many r²SCAN relaxations and elastic bands, in our DFT code (95 atoms): 204 s on one H100.", "a search for single sites' forms with the learned potential PET-OMat-S 1.0, which only proposes structures, 2 runs (95 to 96 atoms): 40 to 325 s each on 4 vCPUs (AMD EPYC, Intel Xeon).", "r²SCAN relaxations of one site, in our DFT code, 2 runs (95 to 96 atoms): 38 to 155 s each on 8 vCPUs (AMD EPYC)."]}